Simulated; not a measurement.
{"formula": "Cs2Cd3Te4", "space_group": "Ibam", "property": "the gap and the moments in a hybrid functional", "method": {"name": "a hybrid functional, starting from the crystal as relaxed in r²SCAN+rVV10", "program": "dft", "settings": {"hybrid": "PBE0"}, "run_in": "PBE0", "as_run": ["The DFT code calculated the crystal as relaxed in r²SCAN+rVV10, with no atom moved, in PBE0, which has 25% exact exchange at every range, with the rest of exchange and correlation from PBE."], "in_general": "Bands and any moments are made self-consistent in the hybrid from the ground state's magnetic order, with atoms held and without spin–orbit coupling. The less a crystal screens, the more exact exchange it needs. In our tests against 125 nonmagnetic solids' measured gaps, HSE06 was mostly nearer where PBE0 gave under 5 eV, which averaged 0.5 too wide. PBE0 was nearer above. Beyond 6.5 eV both fell short. The DFT code gives the levels and the moments, and our own scripts find the band edges among them.", "caveats": ["Spin–orbit coupling, which is left out, may narrow this gap. In our tests on 257 tellurides, pooled over methods from PBE and r²SCAN to hybrids and G₀W₀, it took 0.2 eV off the gap in the median, and up to 0.6."]}, "notes": ["The DFT code calculated the crystal as relaxed in r²SCAN+rVV10, with no atom moved, in PBE0, which has 25% exact exchange at every range, with the rest of exchange and correlation from PBE."], "values": {"band_gap_by_PBE0_in_eV": 3.12}, "structure": {"cell": {"a": 6.716, "b": 13.124, "c": 15.493}, "sites": [["Cs", "8j", 0.2309, 0.3779, 0], ["Cd", "4a", 0, 0, 0.25], ["Cd", "8g", 0, 0.2719, 0.25], ["Te", "16k", 0.2267, 0.8699, 0.3595]], "relaxed_in": "r²SCAN+rVV10", "starting_structure": "a measured one from the Crystallography Open Database"}, "notes_on_the_results": {"notes": ["Band gap (PBE0): 3.12 eV, direct, at Γ. Spin–orbit coupling, which is left out, may narrow this gap. In our tests on 257 tellurides, pooled over methods from PBE and r²SCAN to hybrids and G₀W₀, it took 0.2 eV off the gap in the median, and up to 0.6. r²SCAN+rVV10's own gap is 2.17 eV, and direct."]}, "run_times": {"this_calculation": ["PBE0 single point with band energies (18 atoms, 24 k-points, bands at 2 k-points): 1.7 min on 32 vCPUs (Intel Xeon)."]}}